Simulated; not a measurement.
{"formula": "Ba4CaZn5", "space_group": "P4/mmm", "property": "optical response and colour of a metal", "method": {"name": "r²SCAN", "program": "dft", "known_error": "In our tests on 21 metals, its reflectance near 633 nm missed the measured one by 4 percentage points in the median, but by 19 to 28 in copper, TiN and AuAl₂, and in an earlier test by 38 in VN."}, "notes": ["The spectrum is that of independent particles, without local fields or spin–orbit coupling. The free electrons' damping isn't calculated, but taken as 0.1 eV. The transitions between bands are smeared by 0.1 eV, and their lifetimes, which would smooth peaks and dips, are left out.", "A reflectance is a flat surface's at normal incidence, and the colour is that of its mirror reflection in daylight. They and ε are means over polarisations. The film is free-standing and has that mean ε, and the sunlight is AM1.5G. The sphere is far smaller than the wavelength, and a value for a range is a mean over photon energy. The dip is the lowest clear local minimum from 390 to 750 nm, and its place is only rough.", "The lowest plasmon is taken as the first energy at which ε₁ rises through zero with an ε₂ under 2, or under 5 if that zero is sharp. The strongest peak of energy loss can lie far higher. Over 8 eV ε₁ often grazes zero, so the plasmon can be many eV wide, and another zero could have counted. Its energy hasn't been tested against measurement."], "structure": {"cell": {"a": 4.013, "c": 19.788}, "sites": [["Ba", "2g", 0, 0, 0.1871], ["Ba", "2g", 0, 0, 0.3958], ["Ca", "1a", 0, 0, 0], ["Zn", "1d", 0.5, 0.5, 0.5], ["Zn", "2h", 0.5, 0.5, 0.0717], ["Zn", "2h", 0.5, 0.5, 0.2916]], "relaxed_in": "r²SCAN", "starting_structure": "a calculated one from the Alexandria database"}, "values": {"unscreened_plasma_energy_of_free_electrons_eV": 4.1, "least_unscreened_plasma_energy_over_polarisations_eV": 3.28, "polarisation_of_plasmon_and_onset": "across c", "lowest_plasmon_eV": 8.69, "interband_onset_eV": null, "reflectance_percent": {"450 nm": 62, "550 nm": 58, "633 nm": 55, "650 nm": 55}, "permittivity_at_633_nm": {"ε1": -4.7, "ε2": 11}, "dip_in_reflectance": {"wavelength_nm": 650, "reflectance_percent": 54}, "interband_ε2": {"0.5 eV": 57, "0.75 eV": 35, "1 eV": 25, "1.25 eV": 18, "1.5 eV": 11, "2 eV": 11, "3 eV": 3.9, "5 eV": 3.0}, "plasmonic_quality_−ε1/ε2_at_633_nm": 0.42, "colour_CIELAB": {"L*": 81, "a*": -3, "b*": -3, "C*": 4}, "sunlight_absorbed_by_an_opaque_piece_percent": 34, "daylight_through_a_10_nm_film_percent": 37, "width_of_hyperbolic_range_eV": 0.0, "absorption_of_a_small_sphere_in_water_um2_per_um3": {"400 to 700 nm": 38, "700 to 1350 nm": 7.2}, "mean_interband_ε2_from_800_to_2500_nm": 26}, "ground_state": {"method": "r²SCAN", "program": "dft", "energy_above_hull_meV_per_atom": 52, "magnetic_order": "none"}, "notes_on_the_results": {"notes": ["The free electrons' plasma energy is 4.10 eV (4.5 across c and 3.3 along c). The plasmon is given for light polarised across c, where the crystal conducts best. That polarisation's ε₁ first rises through zero at 3.67 eV, but with an ε₂ of 3.7 that is too damped to count as a plasmon. With such a loss a zero counts only if its width is under a fifth of its energy, and this one's width is 1.17 eV. The lowest zero that is sharp, or has little loss, is the plasmon at 8.69 eV.", "Up to 8 eV, the mean ε₂ of the transitions between bands has a local peak of 6.4 at 4.2 eV. For light polarised across c, the ε₂ of the transitions between bands is already over 1 at 0.3 eV, the lowest energy that is looked at, so no onset is given. A clear window, in which it stays under 1 just above the plasmon, is looked for only where the plasmon lies under 5 eV.", "At 633 nm, depending on the polarisation, it reflects 53% across c and 57% along c, a contrast of 3 points by the unrounded values.", "Between 0.5 and 5 eV, a small sphere of it in water absorbs with its most prominent peak at 2.98 eV, where its cross-section for each volume is 80 μm² per μm³ and ε is −2.9 + 3.5i for the polarisation that absorbs most. By 5 eV that cross-section has risen further, to 163. The sphere's plasmon needs ε₁ near −3.5 and a small ε₂.", "From 3.73 eV to 3.99 eV, ε₁ is negative for one polarisation and positive for another, and that is the widest of several such stretches. But to count as hyperbolic it has to be larger in size than ε₂ in both, and no such range is 0.05 eV wide. Within that stretch it comes nearest at 3.80 eV, where ε is 0.67 + 4.5i across c and −0.33 + 5.8i along c."]}, "run_times": {"this_property": ["r²SCAN single point with independent-particle optics (10 atoms, 256 k-points, 128-point k-mesh for the optics, 170 bands, k·p interpolation between the k-points): 2.0 min on 4 vCPUs (AMD EPYC)."]}}